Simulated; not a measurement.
{"formula": "CaRu2SiAs", "space_group": "I4mm", "property": "plasma frequency and Fermi velocity", "method": {"name": "r²SCAN", "program": "The DFT code and BoltzTraP2 26.3.1", "known_error": "In our tests on 28 metals, its plasma frequencies missed the measured ones by 13% in the median and were mostly too high, most of all in the magnets Fe and FeSn, at 1.7 and 2.6 times the measured."}, "notes": ["BoltzTraP2 interpolated the bands from 264 irreducible k-points. The sums over the Fermi surface are at 300 K, without spin–orbit coupling. The plasma frequency is Drude's, unscreened. All electrons are taken to have one mean free path λ, which isn't calculated. Correlations that make electrons heavier are left out."], "values": {"plasma_frequency_eV": 3.84, "rms_fermi_velocity_1e5_m_per_s": 4.15, "resistivity_times_mean_free_path_1e-16_ohm_m2": 15.2, "lowest_plasma_frequency_eV": 3.71, "highest_plasma_frequency_eV": 4.08, "resistivity_times_mean_free_path_along_best_axis_1e-16_ohm_m2": 12.6, "resistivity_times_mean_free_path_along_worst_axis_1e-16_ohm_m2": 16.9}, "structure": {"cell": {"a": 4.177, "c": 9.927}, "sites": [["Ca", "2a", 0, 0, 0], ["Ru", "4b", 0, 0.5, 0.2475], ["Si", "2a", 0, 0, 0.6387], ["As", "2a", 0, 0, 0.3714]], "relaxed_in": "r²SCAN", "starting_structure": "a calculated one from the Open Quantum Materials Database"}, "ground_state": {"method": "r²SCAN", "program": "dft", "energy_above_hull_meV_per_atom": 8, "magnetic_order": "none"}, "notes_on_the_results": {"notes": ["The plasma frequency is 3.71 eV in the ab plane and 4.08 along c, with a root mean square of 3.84. On their own k-mesh, these sums have 0.57 states per eV and atom at the Fermi level.", "The resistivity times λ is 16.9 × 10⁻¹⁶ Ω m² in the ab plane and 12.6 along c, with a harmonic mean of 15.2."]}, "run_times": {"this_property": ["r²SCAN single point with band energies, 3 runs (5 atoms, 512 k-points): from 14 s (bands at 89 k-points) to 30 s (bands at 320 k-points) on 4 vCPUs (AMD EPYC), summing to 65 s.", "BoltzTraP2, band interpolation and Boltzmann transport, 2 runs (5 atoms, 5 bands): 8 s (89 irreducible k-points) and 8 s (264 irreducible k-points) on 4 vCPUs (AMD EPYC).", "Together these used 5.4 vCPU-minutes."]}}